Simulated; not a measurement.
{"step": "Ti(NH3)Cl3* → Ti(NH3)Cl2* + Cl*", "face": "TiN(100)", "about": "Part of a network of reactions for the thermal atomic layer deposition of TiN on itself. The slab was cut from the crystal at rev-vdW-DF2's lattice (a = 4.230 Å), and is 6.4 Å thick, with its lowest 50% of atoms held and N and Ti outermost. In rev-vdW-DF2 it had the lowest surface energy of 6 endings with the film's own formula, of 6 low-index faces that aren't polar, each in its smallest cell. In rev-vdW-DF2's tests of this slab with Cl, CO and an adatom, a finer k-mesh than the energies' moved an energy of adsorption by up to 0.03 eV (1.4%), a wider cell (where the site was the same) by 0.010 eV (0.5%), and more held layers by 0.12 eV (6.2%), where the percentages are of those energies' mean size. Its low work function can bring the program's warning of density in the vacuum, but 7.5 Å more vacuum moved the energies of NH₃, NH₂ and Br by under 0.001 eV (0.1% of their binding). Vibrations are taken on a rigid slab, so by the reduced mass the stretch of a bond to one of its N, other than H's, can be a quarter or more too low.", "method": "Plane-wave PAW DFT in our DFT code. rev-vdW-DF2 made the structures and vibrations, from starts that learned potentials proposed, and r²SCAN+rVV10, optB88-vdW and RPBE are single points on those structures. optB88-vdW is close kin to rev-vdW-DF2, so their agreement shows little, and RPBE has no dispersion, so it binds large fragments too weakly. A star marks what is adsorbed. Each fragment is alone in its cell on a clean face, where a film that grows is crowded and rough. Energies are electronic, with no zero-point energy unless they say so. The slab is Ti48N48, with its lowest 48 atoms held, in a cell of 1.07 nm² by 25 Å, with a dipole correction. Its k-mesh is 2×2 shifted for structures and 3×3 for energies, which are extrapolated from a Gaussian smearing of 0.2 eV. Each energy had a search for lower electronic states. rev-vdW-DF2's also tested for a magnet, and the other methods have spin only where it found one. Wavenumbers are with the slab held still, so by the reduced mass the stretch of a bond to one of its atoms is too low, by up to about half where that atom is much the lighter. Reactants and products are each at their lowest found, and apart, from runs that aren't among those timed here. Atoms count as bonded within 1.22 times the sum of their covalent radii plus 0.1 Å, and hollows of different stacking aren't told apart.", "search": "The learned potential PET-MAD began 18 scans and 40 guesses with the bonds half made, and refined the lowest, which it also tried at 24 other places. Another learned potential climbed from 32 copies of the lowest tops. DFT tried 4 of the lowest paths, and a lower one may exist. Moves between sites and conformers are taken to be faster than the step. One calculator jumped between all these structures, which is the likely cause of any warning on its trajectory's energy.", "known_errors": ["Against 15 barriers of small molecules on Ru, Rh, Ir and NiAl, derived from measurements (three are those of functionals that match molecular beams, one of them RPBE), the mean absolute error was 0.41 eV (46% of the mean size) in rev-vdW-DF2, 0.50 (55%) in r²SCAN+rVV10, 0.35 (39%) in optB88-vdW and 0.16 (18%) in RPBE. On average rev-vdW-DF2 put the 7 from the gas 0.56 eV (77%) too low, the 5 splittings on the surface 0.29 eV (31%) too low and the 3 recombinations 0.28 eV (22%) too high. In rev-vdW-DF2, 29 differences between them of over 0.2 eV (0.87 on average) were 58% off, and 86% had the right sign. So rev-vdW-DF2 missed our pass mark (0.2 eV and 25%, with differences under 50% off and 85% right in sign). RPBE met it. Trends between faces are barely tested. No measured case had a halogen, a precursor or a large ligand, or was on Mo or a silicide.", "In all 26 whole reactions that were checked against tabulated enthalpies (of metal halides, carbonyls and RuO₄), all four methods put the way from the gaseous precursor to the film too far uphill, by a mean 1.6 to 1.9 eV a molecule (47% to 57% of the mean size). Their spread doesn't show this error, and how it's shared among the steps is unknown.", "A random 162 steps were searched again on PET-MAD alone, about three times as hard and from another seed. In rev-vdW-DF2 its top was over 0.1 eV lower (about 14% of a typical barrier) in 24, and that much higher in 11. Only 10 of the lower ones were converged saddles that lead to the products, and those were at most 0.5 eV lower.", "As a test of the program alone, VASP made r²SCAN+rVV10 single points on the same structures for 1099 steps of smaller fragments without spin. Its barriers differed from our DFT code's by a mean 0.004 eV (0.6% of their mean size), and by at most 0.03."], "outcome": "The top is a saddle that was converged on DFT's forces, with a negative curvature along its mode. DFT relaxations from its two sides gave the structures before and after it. Those could stop at 0.05 eV/Å, so either may be a shelf and no true minimum.", "top_above_the_reactants_eV": {"rev-vdW-DF2": 0.99, "r²SCAN+rVV10": 0.83, "optB88-vdW": 0.94, "RPBE": 0.71, "range": "0.28 eV, 32% of their mean size (0.16 eV without RPBE)"}, "reaction_energy_eV": {"rev-vdW-DF2": 0.8, "r²SCAN+rVV10": 0.72, "optB88-vdW": 0.74, "RPBE": 0.41, "range": "0.39 eV, 58% of their mean size (0.08 eV without RPBE)", "signs": "agree"}, "rates": {"about": "By transition-state theory, at kT/h over the highest in free energy of the top and the two sides, with no tunnelling, diffusion or count of equivalent paths. Where two fragments meet, a constant is per site, and is to be multiplied by both coverages. The adsorbate's atoms vibrate harmonically on a rigid slab, with imaginary modes and those under 50 cm⁻¹ raised to that, which understates the entropy of what is loosely bound.", "°C": [200, 300, 400], "forward": {"rev-vdW-DF2_zero_point_change_to_the_top_eV": -0.01, "rev-vdW-DF2_prefactor_over_the_top_at_300_°C_per_s": "2.9e+13", "log10_rate_constant_per_s": {"rev-vdW-DF2": [3.0, 4.9, 6.2], "r²SCAN+rVV10": [4.7, 6.3, 7.4], "optB88-vdW": [3.5, 5.3, 6.6], "RPBE": [6.0, 7.3, 8.3], "range": [3.0, 2.4, 2.1], "range_without_RPBE": [1.7, 1.4, 1.2]}}, "backward": {"rev-vdW-DF2_zero_point_change_to_the_top_eV": 0.0, "rev-vdW-DF2_prefactor_over_the_top_at_300_°C_per_s": "2.8e+12", "log10_rate_constant_per_s": {"rev-vdW-DF2": [10.4, 10.8, 11.0], "r²SCAN+rVV10": [11.3, 11.5, 11.7], "optB88-vdW": [10.3, 10.7, 11.0], "RPBE": [9.2, 9.8, 10.2], "range": [2.1, 1.7, 1.5], "range_without_RPBE": [1.0, 0.8, 0.7]}}}, "in_rev-vdW-DF2": {"apart": {"Ti(NH3)Cl3*": "Ti to 1 N and 4 Ti; Cl to 1 Ti (×3)", "Ti(NH3)Cl2*": "Ti to 1 N and 4 Ti; Cl to 1 Ti (×2)", "Cl*": "Cl to 1 Ti"}, "along_the_path": {"before": {"eV_against_the_top_on_the_structures_mesh": -0.98, "parting_Ti1–Cl2_Å": 2.37, "bonded": "Ti to 1 N and 4 Ti; Cl to 1 Ti (×3)"}, "top": {"eV_against_the_top_on_the_structures_mesh": 0.0, "parting_Ti1–Cl2_Å": 3.33, "bonded": "Ti to 1 N and 4 Ti; Cl to 2 Ti; Cl to 1 Ti (×2)"}, "after": {"eV_against_the_top_on_the_structures_mesh": -0.46, "parting_Ti1–Cl2_Å": 4.53, "bonded": "Ti to 1 N and 4 Ti; Cl to 1 Ti (×3)"}}, "at_the_top": {"bonds_to_the_slab_Å": {"Ti1–N(s)": [1.99], "Ti1–Ti(s)": [2.9, 3.01, 3.04, 3.2], "Cl2–Ti(s)": [2.73, 2.81], "Cl3–Ti(s)": [2.55], "Cl4–Ti(s)": [2.56]}, "own_bonds_Å": {"Ti1–Cl3": 2.36, "Ti1–Cl4": 2.36, "Ti1–N5": 2.28, "N5–H6": 1.02, "N5–H7": 1.02, "N5–H8": 1.02}, "bader_charge_e": -0.61, "bader_charges_e": {"Ti1": 1.43, "Cl2": -0.73, "Cl3": -0.69, "Cl4": -0.69, "N5": -1.07, "H6": 0.36, "H7": 0.38, "H8": 0.4}, "work_function_eV": {"clean": 3.17, "with_it": 3.25}, "d_band_centre_of_the_bonded_atoms_when_clean_eV": 0.79, "moment_of_the_cell_μB": 1.01, "largest_move_of_a_slab_atom_Å": 0.17, "wavenumbers_cm-1": "79i 38 70 78 82 95 113 133 152 184 189 204 232 271 353 365 542 583 1171 1576 1589 3343 3457 3459", "structure_Å": "Ti1 0.00 0.00 2.05; Cl2 -1.67 2.87 2.33; Cl3 2.31 0.16 2.51; Cl4 -2.16 -0.83 2.49; N5 -0.16 0.86 4.15; H6 0.20 0.25 4.89; H7 0.36 1.74 4.19; H8 -1.14 1.08 4.34; Ti(s) -0.40 2.00 -0.02; Ti(s) 2.20 0.25 -0.04; Ti(s) -2.07 -0.62 -0.05; Ti(s) 0.50 -2.31 -0.10; N(s) 0.06 -0.16 0.07; Ti(s) -2.82 3.55 -0.05"}}, "notes_on_the_results": {"doubts": ["The minimum just after the top lies 0.27 eV below the products apart, so the way back from there is that much higher."]}, "run_times": ["a search for a fragment's poses with the learned potential PET-MAD (104 atoms): 918 s on 16 vCPUs (Intel Xeon).", "a search for a step's saddles with the learned potential PET-MAD (104 atoms): 1,051 s on 16 vCPUs (AMD EPYC).", "rev-vdW-DF2 search for a saddle and its ends in our DFT code, with the learned potential PET-MAD choosing the steps, 2 runs (104 atoms): 1,190 to 2,657 s each on 16 vCPUs (AMD EPYC, Intel Xeon).", "rev-vdW-DF2 relaxation of a slab in our DFT code (96 atoms): 72 s on 16 vCPUs (Intel Xeon).", "rev-vdW-DF2 single point on a slab in our DFT code, with a search for lower electronic states, 2 runs (96 atoms): 53 to 339 s each on 16 vCPUs (AMD EPYC, Intel Xeon).", "r²SCAN+rVV10 single point on a slab in our DFT code, with a search for lower electronic states (96 atoms): 141 s on 16 vCPUs (AMD EPYC).", "optB88-vdW single point on a slab in our DFT code, with a search for lower electronic states (96 atoms): 53 s on 16 vCPUs (AMD EPYC).", "RPBE single point on a slab in our DFT code, with a search for lower electronic states (96 atoms): 125 s on 16 vCPUs (Intel Xeon).", "searches for saddles and their ends with a learned potential, and not DFT (104 atoms): 7 s on one shared H100.", "rev-vdW-DF2 single point on a slab in our DFT code, with a search for lower electronic states (104 atoms): 283 s on 32 vCPUs (Intel Xeon).", "r²SCAN+rVV10 single point on a slab in our DFT code, with a search for lower electronic states (104 atoms): 439 s on 32 vCPUs (Intel Xeon).", "optB88-vdW single point on a slab in our DFT code, with a search for lower electronic states (104 atoms): 312 s on 32 vCPUs (Intel Xeon).", "RPBE single point on a slab in our DFT code, with a search for lower electronic states (104 atoms): 167 s on 32 vCPUs (Intel Xeon).", "rev-vdW-DF2 force constants of an adsorbate by finite differences in our DFT code, 2 runs (104 atoms): 1,723 to 2,216 s each on 16 vCPUs (Intel Xeon)."]}